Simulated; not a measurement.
{"series": "Reduction of M(IV) with 1 × fluoride, at a net charge of +1, to M(III), with no proton", "what_changes": "the element M", "about": "These values are gathered from the members' own records, and the series may have further members that aren't given here. A pair of members is compared in the methods that have both. The methods disagree on it if two put it in opposite orders, each by more than any stated margin, and it's otherwise too close to tell if one is within that margin. Signs are counted likewise. A percentage is null where the mean size is within the margin. Agreement between methods doesn't show that they're right.", "quantities": [{"quantity": "standard potential against the hydrogen electrode, in V, with 12 outer waters", "methods_and_checks": ["Single points in def2-TZVPD and SMD water, with any CCSD(T) in a local approximation (DLPNO) and near its basis limit, on B3LYP-D4's structures and vibrations of the lowest forms that a learned potential proposed, at 25 °C. Any CCSD(T) has ωB97M-V's outer waters. All methods share their arrangements, which scatter by about 6 kJ/mol a solute, so small differences between members may be chance. Against 76 potentials that were measured, or follow from measured constants, ωB97M-V's values with 12 outer waters were 0.20 V off on average (34% of their mean size), with a mean error of +0.12. The other methods' average misses were: PBE0-D3(BJ) 0.19, r²SCAN-D4 0.31, CCSD(T) 0.08 (on 12). Between like-charged cases that differ only in the ion or the ligand, the 104 changes were off by 35% of their measured mean size, and 96% of the 83 of 0.2 V or more had the right sign. Within one oxidation state, the 46 changes were off by 14% of their measured mean size, and 100% of the 35 of 0.2 V or more had the right sign. The check of ωB97M-V, whose marks were 0.3 V, 50% and 85%, was passed."], "members": [{"member": "Ti", "note": "[TiOF(H₂O)₄]⁺ + e⁻ ⇌ [TiF(OH)₂(H₂O)₃].", "ωB97M-V": -0.3, "PBE0-D3(BJ)": -0.38, "r²SCAN-D4": -0.83}, {"member": "V", "note": "[VOF(H₂O)₄]⁺ + e⁻ ⇌ [VF(OH)₂(H₂O)₃].", "ωB97M-V": 0.34, "PBE0-D3(BJ)": 0.27, "r²SCAN-D4": -0.11}, {"member": "Ru", "note": "[RuF(OH)₂(H₂O)₃]⁺ + e⁻ ⇌ [RuF(OH)₂(H₂O)₃].", "ωB97M-V": 1.02, "PBE0-D3(BJ)": 0.7, "r²SCAN-D4": 0.33}], "agreement": {"margin": 0.05, "all methods": {"on_each_member's_sign": {"agree": 2, "disagree": 1}, "on_each_pair's_order": {"agree": 3, "disagree": 0}}, "PBE0-D3(BJ) against ωB97M-V": {"on_each_member's_sign": {"agree": 3, "disagree": 0}, "on_each_pair's_order": {"agree": 3, "disagree": 0}, "mean_difference": -0.157, "mean_absolute_difference_as_percent_of_the_mean_size": 28.3, "mean_absolute_difference_in_changes_between_members_as_percent_of_their_mean_size": 18.9}, "r²SCAN-D4 against ωB97M-V": {"on_each_member's_sign": {"agree": 2, "disagree": 1}, "on_each_pair's_order": {"agree": 3, "disagree": 0}, "mean_difference": -0.557, "mean_absolute_difference_as_percent_of_the_mean_size": 100.6, "mean_absolute_difference_in_changes_between_members_as_percent_of_their_mean_size": 18.2}}}, {"quantity": "standard potential against the hydrogen electrode, in V, with no outer waters", "methods_and_checks": ["Single points in def2-TZVPD and SMD water, with any CCSD(T) in a local approximation (DLPNO) and near its basis limit, on B3LYP-D4's structures and vibrations of the lowest forms that a learned potential proposed, at 25 °C. Each species' form was chosen by ωB97M-V, allowing for outer waters, and so needn't be its lowest without them, or in another method. Against 76 potentials that were measured, or follow from measured constants, ωB97M-V's values with no outer waters were 0.47 V off on average (83% of their mean size), with a mean error of +0.43. The other methods' average misses were: PBE0-D3(BJ) 0.36, r²SCAN-D4 0.27, LC-ωPBE-D3(BJ) 0.44, CCSD(T) 0.29 (on 12). Between like-charged cases that differ only in the ion or the ligand, the 104 changes were off by 29% of their measured mean size, and 99% of the 83 of 0.2 V or more had the right sign. Within one oxidation state, the 46 changes were off by 18% of their measured mean size, and 100% of the 35 of 0.2 V or more had the right sign. The check of ωB97M-V, whose marks were 0.3 V, 50% and 85%, was missed."], "members": [{"member": "Ti", "note": "[TiOF(H₂O)₄]⁺ + e⁻ ⇌ [TiF(OH)₂(H₂O)₃].", "ωB97M-V": -0.21, "PBE0-D3(BJ)": -0.48, "r²SCAN-D4": -0.87, "LC-ωPBE-D3(BJ)": -0.34}, {"member": "V", "note": "[VOF(H₂O)₄]⁺ + e⁻ ⇌ [VF(OH)₂(H₂O)₃].", "ωB97M-V": 0.36, "PBE0-D3(BJ)": 0.12, "r²SCAN-D4": -0.23, "LC-ωPBE-D3(BJ)": 0.17}, {"member": "Ru", "note": "[RuF(OH)₂(H₂O)₃]⁺ + e⁻ ⇌ [RuF(OH)₂(H₂O)₃].", "ωB97M-V": 1.0, "PBE0-D3(BJ)": 0.52, "r²SCAN-D4": 0.15, "LC-ωPBE-D3(BJ)": 0.73}], "agreement": {"margin": 0.05, "all methods": {"on_each_member's_sign": {"agree": 2, "disagree": 1}, "on_each_pair's_order": {"agree": 3, "disagree": 0}}, "PBE0-D3(BJ) against ωB97M-V": {"on_each_member's_sign": {"agree": 3, "disagree": 0}, "on_each_pair's_order": {"agree": 3, "disagree": 0}, "mean_difference": -0.33, "mean_absolute_difference_as_percent_of_the_mean_size": 63.1, "mean_absolute_difference_in_changes_between_members_as_percent_of_their_mean_size": 19.8}, "r²SCAN-D4 against ωB97M-V": {"on_each_member's_sign": {"agree": 2, "disagree": 1}, "on_each_pair's_order": {"agree": 3, "disagree": 0}, "mean_difference": -0.7, "mean_absolute_difference_as_percent_of_the_mean_size": 133.8, "mean_absolute_difference_in_changes_between_members_as_percent_of_their_mean_size": 21.5}, "LC-ωPBE-D3(BJ) against ωB97M-V": {"on_each_member's_sign": {"agree": 3, "disagree": 0}, "on_each_pair's_order": {"agree": 3, "disagree": 0}, "mean_difference": -0.197, "mean_absolute_difference_as_percent_of_the_mean_size": 37.6, "mean_absolute_difference_in_changes_between_members_as_percent_of_their_mean_size": 11.6}}}]}